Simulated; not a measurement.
{"formula": "ScHfZr2", "space_group": "R3m", "property": "electric field gradients and quadrupole couplings", "method": {"name": "r²SCAN", "program": "dft", "known_error": "In our tests on 74 crystals, none a known magnet or with a U, 83 quadrupole couplings lay typically 10% from the measured ones, but small ones can be far off, and in four salts with nearly degenerate d orbitals Fe's Mössbauer splittings were mostly 1.6 to 3 times too large."}, "notes": ["The gradients are for atoms at rest. Vzz is the tensor's principal value of largest size. A coupling is the size of eQVzz/h, for the isotope's tabulated quadrupole moment Q (Stone, IAEA, INDC(NDS)-0833, 2021). A site's number counts its element's sites in the structure's order.", "Spin–orbit coupling is left out, which can move the gradients at and beside Hf. In our tests it moved some heavy elements' by next to nothing, and Bi's in Bi₂Se₃ by over half.", "The gradients are those of the magnetic state, whose order, uneven filling of the orbitals or slight distortion can give a site a gradient or an asymmetry that the structure's symmetry forbids. Where it makes a site's atoms differ, the largest is given. An NQR line leaves out the hyperfine field of that order, which would split it."], "caution": "Some of these results are doubtful; see the notes after them.", "values": {"sites": {"Sc": {"Vzz_1e21_V_per_m2": -1.49, "asymmetry": 0.0, "Vzz_axis": "along c", "isotope": "45Sc", "quadrupole_coupling_size_MHz": 7.91, "highest_NQR_line_MHz": 1.69}, "Hf": {"Vzz_1e21_V_per_m2": 12.9, "asymmetry": 0.0, "isotope": "177Hf", "quadrupole_coupling_size_MHz": 1047, "highest_NQR_line_MHz": 224}, "Zr1": {"Vzz_1e21_V_per_m2": 1.84, "asymmetry": 0.0, "isotope": "91Zr", "quadrupole_coupling_size_MHz": 7.83, "highest_NQR_line_MHz": 2.35}, "Zr2": {"Vzz_1e21_V_per_m2": 3.46, "asymmetry": 0.0, "isotope": "91Zr", "quadrupole_coupling_size_MHz": 14.7, "highest_NQR_line_MHz": 4.42}}}, "structure": {"cell": {"a": 3.224, "c": 31.314}, "sites": [["Sc", "3a", 0, 0, 0], ["Hf", "3a", 0, 0, 0.1669], ["Zr", "3a", 0, 0, 0.5815], ["Zr", "3a", 0, 0, 0.7527]], "relaxed_in": "r²SCAN", "starting_structure": "a calculated one from the Alexandria database"}, "ground_state": {"method": "r²SCAN", "program": "dft", "energy_above_hull_meV_per_atom": 70, "magnetic_order": "ferromagnetic"}, "notes_on_the_results": {"notes": ["At Hf, Zr1 and Zr2, a coarser mesh of k-points may change the gradient by up to a quarter, or by 0.04 × 10²¹ V/m² where it is small.", "The remaining notes are on the crystal's structure and ground state.", "DFT often gives a metal weak moments that the real one lacks, so this one's may not be real."]}, "run_times": {"this_property": ["r²SCAN single point with electric field gradients, 2 runs (4 atoms, spin-polarised): 1.8 min (5,292 k-points) and 2.2 min (11,664 k-points) on 16 vCPUs."]}}